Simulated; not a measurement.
{"formula": "Zr6ZnSn", "space_group": "Pm-3", "property": "Mössbauer parameters", "of": {"nucleus": "119Sn"}, "method": {"name": "r²SCAN", "program": "dft", "known_error": "In our tests its isomer shifts missed 27 measured ones by 0.12 mm/s on average, and its splittings were typically a quarter off, and too large for tin(II)."}, "notes": ["The parameters are for atoms at rest. Velocities are for the γ ray of 23.87 keV.", "The isomer shift is against CaSnO₃ or SnO₂, from the density at the nucleus by a straight line that is fitted to the measured shifts of 27 sites. How well it ranks similar crystals hasn't been tested.", "The values leave out spin–orbit coupling."], "structure": {"cell": {"a": 5.569}, "sites": [["Zr", "6f", 0.2453, 0, 0.5], ["Zn", "1a", 0, 0, 0], ["Sn", "1b", 0.5, 0.5, 0.5]], "relaxed_in": "r²SCAN", "starting_structure": "a calculated one from the Alexandria database"}, "values": {"sites": {"Sn": {"isomer_shift_mm_per_s": 1.55, "quadrupole_splitting_mm_per_s": 0}}}, "ground_state": {"method": "r²SCAN", "program": "dft", "energy_above_hull_meV_per_atom": 44, "magnetic_order": "none"}, "notes_on_the_results": {"notes": ["By Löwdin's projections, Sn's valence shell holds 1.31 s and 3.21 p electrons. These counts move charge from anions to cations, so they compare only between sites with like neighbours, and to about 0.03 electron. In a few test crystals an s electron was worth about +3.6 mm/s of shift, and a p electron −0.4."]}, "run_times": {"this_property": ["r²SCAN single point with electric field gradients (8 atoms, 2,662 k-points): 12 s on 16 vCPUs (AMD EPYC).", "r²SCAN single point with electric field gradients (8 atoms, 1,024 k-points): 16 s on 4 vCPUs (AMD EPYC).", "r²SCAN single point (8 atoms, 500 k-points): 13 s on 4 vCPUs (AMD EPYC).", "Together these used 5.1 vCPU-minutes."]}}